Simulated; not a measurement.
{"formula": "MnNi3Cu4", "space_group": "C2/m", "property": "magnetic ground state among collinear orders", "method": {"name": "r²SCAN", "program": "dft", "known_error": "On metals of V to Ni other than oxides and halides in our tests, it told rightly whether a magnet has a net moment or is an antiferromagnet in 82 of 96, made strong magnets' net moments 14% too large on average, and gave moments to 13 of 22 that have no magnetic order. Its competing phases and elements may have used any of our builds. Put on one zero, their energies agreed within 0.13 meV per atom in nine of ten, but about one magnetic run in fifty ended in another state."}, "notes": ["The moments are spins alone, and a site's is that within a sphere whose radius is about 0.4 of its atom's shortest bond.", "A label such as Ni2 counts that element's sites, in the structure's order.", "Plain r²SCAN's moments in the antiferromagnetic metals that we tested were about right where the measured ones are large, but 1 to 2 μB too high where those are about 2 μB or less. Plain r²SCAN also gives moments, small or large, to many metals that have no magnetic order."], "caution": "Some of these results are doubtful; see the notes after them.", "values": {"magnetic_order": "antiferromagnetic", "kind_of_order_is_decided_in_this_method": true, "net_moment_μB_per_formula_unit": 0.0, "site_moments_μB": {"Mn": [3.59, -3.59], "Ni2": [0.03, -0.03]}, "list_of_orders": [{"order": "the ground state's order (spins opposed in all of the Mn–Mn pairs at 2.60 Å, all at 4.27 Å and half at 8.52 Å)", "energy_meV_per_magnetic_atom": -24}, {"order": "spins opposed in half of the Mn–Mn pairs at 2.60 Å, none at 4.27 Å and 1/4 at 8.52 Å", "energy_meV_per_magnetic_atom": -6.6}, {"order": "spins opposed in all of the Mn–Mn pairs at 2.60 Å, none at 4.27 Å and half at 8.52 Å", "energy_meV_per_magnetic_atom": -1.9}, {"order": "parallel spins", "energy_meV_per_magnetic_atom": 0}]}, "structure": {"cell": {"a": 16.914, "b": 2.549, "c": 4.316, "beta": 103.98}, "sites": [["Mn", "2a", 0, 0, 0], ["Ni", "2d", 0, 0.5, 0.5], ["Ni", "4i", 0.3747, 0, 0.0303], ["Cu", "4i", 0.1253, 0, 0.4755], ["Cu", "4i", 0.2491, 0, 0.2482]], "relaxed_in": "r²SCAN", "starting_structure": "a calculated one from the Alexandria database"}, "ground_state": {"method": "r²SCAN", "program": "dft", "energy_above_hull_meV_per_atom": 88}, "notes_on_the_results": {"notes": ["By their coarse meshes of k-points, the list's energies can be several meV off.", "Spins are opposed in all of the Mn–Mn pairs at 2.55 Å. The spins form alternating (1 1 −1) layers, 2.2 Å apart.", "This is the lowest state found from nine collinear starts. The list's distances and energies, per Mn, are from rougher runs with fewer k-points, on the structure relaxed from parallel spins. With the two compared states relaxed and with the full k-points, this state lies 40 meV per Mn below parallel spins. The list leaves out further states, from +6.0 up."]}}